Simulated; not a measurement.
{"formula": "K3Tl3GeBr8", "space_group": "R-3m", "property": "effective masses", "method": {"name": "r²SCAN+rVV10 without spin–orbit coupling or phonons, as the bare bands' conductivity masses, averaged over each edge's carriers at 300 K", "program": "The DFT code and BoltzTraP2 26.3.1", "known_error": "We have no test on bands as narrow as its holes', whose masses depend strongly on the functional, and whose real carriers often hop as small polarons, while in our tests the electrons' masses of 12 semiconductors were 8% off HSE06's."}, "notes": ["A carrier's mass is the harmonic mean over directions.", "The distance to the next band is the least at one k-point, among the states within 0.1 eV of the edge.", "Spin–orbit coupling on its heavy atoms can change the masses markedly.", "Coordinates of k are in the reciprocal axes of the conventional cell.", "The remaining notes are on the crystal's structure and ground state.", "Without spin–orbit coupling, the gap in r²SCAN+rVV10 of a halide of Tl or Pb is typically about 10% too narrow.", "With spin–orbit coupling a gap in r²SCAN+rVV10 is usually too narrow, so it needn't be nearer the real one than the gap without."], "values": {"electron_mass_mₑ": 0.65, "electron_masses_by_direction_mₑ": {"in the ab plane": 0.82, "along c": 0.46}, "electron_density_of_states_mass_mₑ": 1.5, "effective_density_of_conduction_states_at_300_K_per_cm3": 4.5e+19, "conduction_bottom_at": "zone-boundary point k = (0.5, 0, 0.5)", "distance_to_the_next_conduction_band_eV": 0.38, "hole_mass_mₑ": 6.8, "hole_masses_by_direction_mₑ": {"in the ab plane": 5.2, "along c": 18}, "hole_density_of_states_mass_mₑ": 12, "effective_density_of_valence_states_at_300_K_per_cm3": 1e+21, "valence_top_at": "near k = (0.24, 0.43, 0.67)", "distance_to_the_next_valence_band_eV": 0.04}, "structure": {"cell": {"a": 9.192, "c": 22.713}, "sites": [["K", "9d", 0.5, 0, 0.5], ["Tl", "9e", 0.5, 0, 0], ["Ge", "3b", 0, 0, 0.5], ["Br", "6c", 0, 0, 0.2474], ["Br", "18h", 0.1471, 0.8529, 0.5713]], "relaxed_in": "r²SCAN+rVV10", "starting_structure": "a calculated one from the Alexandria database"}, "ground_state": {"method": "r²SCAN+rVV10", "program": "dft", "energy_above_hull_meV_per_atom": 45, "magnetic_order": "none"}, "run_times": {"this_property": ["r²SCAN+rVV10 single point with band energies, 6 runs (15 atoms, 16 k-points): from 9 s (bands at 16 k-points) to 50 s (bands at 320 k-points) on 16 vCPUs (Intel Xeon), summing to 2.9 min.", "r²SCAN+rVV10 single point with band energies (15 atoms, 16 k-points, bands at 1 k-point): 9 s on 4 vCPUs (Intel Xeon).", "BoltzTraP2, band interpolation and Boltzmann transport (15 atoms, 6 bands, 382 irreducible k-points): 6 s on 4 vCPUs (AMD EPYC).", "Together these used 48 vCPU-minutes."]}}